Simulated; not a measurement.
{"formula": "LaMgIr2Ga2", "space_group": "P-3m1", "property": "Mössbauer parameters", "of": {"nucleus": "193Ir"}, "method": {"name": "r²SCAN", "program": "dft", "known_error": "These runs use's own PAW data, which differ from the ground state's."}, "notes": ["Spin–orbit coupling is left out, which can move the gradients at and beside Ir. In our tests it moved some heavy elements' by next to nothing, and Bi's in Bi₂Se₃ by over half."], "values": {"sites": {"Ir": {"isomer_shift_mm_per_s": 1.14, "quadrupole_splitting_mm_per_s": 2.55, "Vzz_1e21_V_per_m2": 16.5, "asymmetry": 0, "Vzz_axis": "along c (towards a neighbouring Ga)"}}}, "structure": {"cell": {"a": 4.344, "c": 6.997}, "sites": [["La", "1a", 0, 0, 0], ["Mg", "1b", 0, 0, 0.5], ["Ir", "2d", "1/3", "2/3", 0.3023], ["Ga", "2d", "1/3", "2/3", 0.6856]], "relaxed_in": "r²SCAN", "starting_structure": "a calculated one from the Alexandria database"}, "ground_state": {"method": "r²SCAN", "program": "dft", "energy_above_hull_meV_per_atom": 2, "magnetic_order": "none"}, "notes_on_the_results": {"notes": ["The parameters are for atoms at rest. Velocities are for the γ ray of 73 keV. The splitting has the sign of eQVzz, for the ground level's tabulated quadrupole moment Q of +751 mb (Stone, IAEA, INDC(NDS)-0833, 2021).", "By Löwdin's projections in the DFT code, Ir's d orbitals hold 8.26 electrons, and dxy + dx²−y² − (dxz + dyz)/2 − dz² is −0.04, with z along the axis of Vzz. These counts move charge from anions to cations, so they compare only between sites with like neighbours, and to about 0.03 electron. A positive imbalance makes Vzz more positive, but uneven p orbitals, which aren't counted, often outweigh it.", "The isomer shift is against Ir metal, from the density at the nucleus by a straight line that is fitted to the measured shifts of 7 sites. So few sites make the known error itself unsure, and five of them are complex ions, which we calculated in salts of our own choice."]}, "run_times": {"this_property": ["r²SCAN single point with electric field gradients (6 atoms, 3,600 k-points): 2.1 min on 4 vCPUs (Intel Xeon).", "r²SCAN single point with electric field gradients on a coarser k-mesh as a check (6 atoms, 2,025 k-points): 22 s on 4 vCPUs (Intel Xeon).", "r²SCAN single point (6 atoms, 972 k-points): 17 s on 4 vCPUs (AMD EPYC).", "Together these used 11 vCPU-minutes."]}}